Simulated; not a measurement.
{"formula": "Na3Ce2AcTe6", "space_group": "C2/m", "property": "magnetic ordering temperature, exchange couplings and magnons", "method": {"name": "r²SCAN+rVV10 fit to collinear orders' energies, with a classical Monte Carlo", "program": "The DFT code and UppASD 6.0.2", "known_error": "Our tests had too few crystals with such spins to give its error."}, "notes": ["The Curie–Weiss temperature is much rougher than an ordering temperature, and can have the wrong sign where couplings compete.", "With the same couplings, quantum spins S would have mean-field and Curie–Weiss temperatures (S + 1)/S times as large as these classical ones.", "The remaining notes are on the crystal's structure and ground state.", "r²SCAN leaves the 4f electron of trivalent Ce at the Fermi level, which can make an insulator a metal. A partly filled 4f shell has several states in r²SCAN, and a calculation can end in one that is up to 0.1 eV per atom above the lowest.", "r²SCAN+rVV10 can choose the wrong magnetic order, or give one to a crystal that really has none."], "caution": "Some of these results are doubtful; see the notes after them.", "values": {"neel_temperature_K": null}, "structure": {"cell": {"a": 8.025, "b": 13.903, "c": 7.88, "beta": 109.93}, "sites": [["Na", "2a", 0, 0, 0], ["Na", "4g", 0, 0.3356, 0], ["Ce", "4h", 0, 0.1669, 0.5], ["Ac", "2d", 0, 0.5, 0.5], ["Te", "4i", 0.2398, 0, 0.7473], ["Te", "8j", 0.2461, 0.1715, 0.2537]], "relaxed_in": "r²SCAN+rVV10", "starting_structure": "a calculated one from the Alexandria database"}, "ground_state": {"method": "r²SCAN+rVV10", "program": "dft", "energy_above_hull_meV_per_atom": 2, "magnetic_order": "antiferromagnetic"}, "notes_on_the_results": {"notes": ["Because of the f moments of Ce, none of the figures below is given as a value.", "The couplings are from the energies of collinear orders, with the relaxed crystal held. 19 runs were made, in cells of up to 24 atoms, of which 1 is left out, for moments that changed their sizes or directions. The k-meshes have 12 to 27 points.", "They are fitted to E = −Σ J e·e over pairs of unit vectors, so a positive J favours parallel spins. There are 9 couplings, out to 9.3 Å, which take in those of longer bonds. Of the couplings, 2 are too small to tell from none, and taken as none. The fit has no separate term for one bond within that reach, at 9.27 Å, so its coupling is either missing or taken in by others. The fit misses the energies by 0.01 meV per spin, where those energies span 0.95 meV per spin. The spins are Ce 1.0 μB, by the orders' net moments. Spin–orbit coupling is left out, and the functional describes the f moments of Ce badly, so what follows may be far from the truth.", "The chief couplings in meV, each with the first atom's number of such neighbours and how their spins lie: Ce–Ce −0.28 (2 at 4.63 Å, opposed), −0.25 (1 at 4.63 Å, opposed), +0.01 (6 at 8.03 Å, parallel), −0.02 (4 at 9.14 Å, half opposed), −0.09 (1 at 9.26 Å, opposed).", "All of one atom's couplings add up to: Ce +0.97 meV. In such a sum each counts as positive where it favours this order. In the model, parallel spins lie 0.94 meV per spin above this order, with the structure held.", "This order isn't quite stable in the model, but cooling it in UppASD finds nothing that is lower by a thousandth of its energy.", "In a classical Monte Carlo (UppASD) it orders at 1.9 K, against 3.7 K in mean field. In one direction the order has next to no stiffness, so the Monte Carlo's figure depends much on the shape of the sample that was simulated, and isn't given as a value. The Curie–Weiss temperature is −3.5 K for these classical spins.", "Magnons, by UppASD's linear spin-wave theory without anisotropy: their band is 2.1 meV wide, and long waves travel at 1.3 km/s in the fastest direction. The long waves' speed in the slowest direction couldn't be settled.", "The remaining notes are on the crystal's structure and ground state.", "Beside the open 4f shell of trivalent Ce, the gap in r²SCAN+rVV10 usually opens at the 4f levels, and one of this size was typically a third of HSE06's in our tests."]}, "run_times": {"this_property": ["r²SCAN+rVV10 single point, 2 runs (12 atoms, 3×3×3 k-mesh, spin-polarised): 2.9 to 4.5 min each on 4 vCPUs (Intel Xeon).", "r²SCAN+rVV10 single point, 17 runs (24 atoms, spin-polarised): from 28 s (12 k-points) to 31 min (18 k-points) on 16 vCPUs, summing to 82 min.", "r²SCAN+rVV10 single point, with its SCF unconverged (24 atoms, 18 k-points, spin-polarised): 14 min on 16 vCPUs (Intel Xeon).", "UppASD, classical Heisenberg Monte Carlo temperature scan with the model's ground state and spin waves (2 spins and 14 couplings per cell, supercells of some thousands of spins): 17 s on 16 vCPUs (Intel Xeon).", "Together these used 26 vCPU-hours."]}}